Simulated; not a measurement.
{"formula": "Fe2VSn", "space_group": "Fm-3m", "property": "relaxed structure and ground state", "method": {"name": "PBEsol", "program": "VASP 6.6.1", "in_general": "The crystal is relaxed with density functional theory in VASP, a plane-wave PAW code, using PBEsol, a GGA functional, with spin. DFT starts from a learned potential's guess (PET-MAD or PET-OMat) where that lies near the starting structure, and from the starting structure too where the guess goes far. A few collinear magnetic orders are tried wherever a moment survives, and the relaxation keeps the starting symmetry unless such an order lowers it. All this is at 0 K, for perfectly ordered crystals, without zero-point energy, spin–orbit coupling, a Hubbard U or long-range dispersion forces. VASP gives the energies, forces and stresses, and our own optimiser moves the atoms and the cell, with the stress corrected for the finite cutoff."}, "values": {"volume_Å3_per_atom": 13.01, "density_g_per_cm3": 8.98, "formation_energy_eV_per_atom": -0.069, "band_gap_eV": 0.0, "magnetic_order": "antiferromagnetic", "net_spin_moment_μB_per_formula_unit": 0.0, "largest_atomic_spin_moment_μB": 1.23}, "structure": {"cell": {"a": 5.926}, "sites": [["Fe", "8c", 0.25, 0.25, 0.25], ["V", "4a", 0, 0, 0], ["Sn", "4b", 0.5, 0.5, 0.5]], "relaxed_in": "PBEsol", "starting_structure": "a measured one from the Crystallography Open Database", "before_relaxation": {"space_group": "Fm-3m", "cell": {"a": 5.959}, "sites": [["Fe", "8c", 0.25, 0.25, 0.25], ["V", "4a", 0, 0, 0], ["Sn", "4b", 0.5, 0.5, 0.5]]}}, "measured": ["Measured at an unlisted temperature: a = 5.959 Å (Buschow et al., Journal of Magnetism and Magnetic Materials 38, 1, 1983; COD 1523356). The relaxed volume is 1.6% smaller."], "notes_on_the_results": {"notes": ["Relaxed Fe₂VSn: space group Fm-3m, 4 atoms in the primitive cell, 13.01 Å³ per atom, 8.98 g/cm³", "Neighbours: Fe has 4 V at 2.57 Å, 4 Sn at 2.57 Å and 6 Fe at 2.96 Å. V has 8 Fe at 2.57 Å and 6 Sn at 2.96 Å. Sn has 8 Fe at 2.57 Å and 6 V at 2.96 Å.", "Formation energy: −0.069 eV per atom, from hcp Fe (space group P6_3/mmc, antiferromagnetic in PBEsol, unlike the real metal; PBEsol puts this form 36 meV per atom lower than bcc Fe), bcc V (space group Im-3m) and white Sn (space group I4_1/amd; PBEsol puts this form 30 meV per atom lower than grey Sn).", "Magnetism: antiferromagnetic, with no net moment. Spins are opposed in 1/3 of the Fe–Fe pairs at 2.96 Å and in 2/3 at 4.19 Å. The spins form alternating (100) layers, 3.0 Å apart. The moments within atomic spheres, whose radii are about 0.4 of each atom's shortest bond and so grow with it, are Fe ±1.23 μB.", "This is the lowest state found from 13 collinear starts. On the structure relaxed from parallel spins, rougher runs with fewer k-points give the states these energies in meV per Fe, by the share of Fe–Fe pairs that are opposed: this order (1/3 at 2.95 Å), −38; parallel (0.6 μB on Fe), 0; 2/3 at 2.95 Å (0.8 μB on Fe), +7.9; half at 2.95 Å, +17.2. With each relaxed and with the full k-points, this state lies 54 meV per Fe below parallel spins. The list leaves out further states, from +18.5 up.", "This order strains the crystal by up to 2.7%, which is averaged out in the structure above.", "Band gap (PBEsol): none, so it is a metal. The density of states at the Fermi level, averaged over about 0.1 eV, is 0.53 per eV per atom."]}, "run_times": {"this_calculation": ["VASP, PBEsol single point, 19 runs: from 15 s (4 atoms, 5×5×5 k-mesh, spin-polarised, light settings) to 2.6 min (8 atoms, 490 k-points, spin-polarised) on 16 vCPUs, summing to 20 min.", "The learned potential PET-OMat, finite-difference Hessian to precondition DFT's relaxation, 8 runs: from 6 s to 7 s (both of those: 4 atoms) on 4 vCPUs (Intel Xeon), summing to 55 s.", "VASP, PBEsol relaxation, 8 runs (spin-polarised): from 51 s (4 atoms, 7×7×7 k-mesh, 3 steps) to 7.5 min (8 atoms, 245 k-points, 7 steps) on 16 vCPUs, summing to 33 min.", "VASP, PBEsol single point with band energies (8 atoms, 490 k-points, bands at 123 k-points, spin-polarised): 5.3 min on 16 vCPUs (AMD EPYC).", "Together these used 16 vCPU-hours."]}}